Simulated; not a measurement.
{"series": "W adatoms on Ti(0001), under strain", "what_changes": "the biaxial strain", "about": "These values are gathered from the members' own records, and the series may have further members that aren't given here. A pair of members is compared in the methods that have both. The methods disagree on it if two put it in opposite orders, each by more than any stated margin, and it's otherwise too close to tell if one is within that margin. Signs are counted likewise. A percentage is null where the mean size is within the margin. Agreement between methods doesn't show that they're right.", "quantities": [{"quantity": "barrier for hopping, in the easiest direction, in eV", "methods_and_checks": [{"for": ["3% of biaxial compression", "1.5% of biaxial compression", "1.5% of biaxial tension", "3% of biaxial tension"], "about": "Plane-wave PAW in the DFT code. Sites and paths were searched on a learned potential that was corrected to each member's first method, and were converged in every semilocal one, while any hybrid's values are single points. A barrier for hopping is the highest saddle on the lowest route that was found from the adatom's lowest site to a copy of it, less that site's energy. On flat faces, mostly of metals, r²SCAN+rVV10's barriers have a median error of 26% against 87 measurements, which misses our mark of 20%. No strained, capped, alloyed or partly covered metal was among them."}, {"for": ["no strain"], "about": "Plane-wave PAW in the DFT code. Sites and paths were searched on a learned potential that was corrected to each member's first method, and were converged in every semilocal one, while any hybrid's values are single points. A barrier for hopping is the highest saddle on the lowest route that was found from the adatom's lowest site to a copy of it, less that site's energy. On flat faces, mostly of metals, r²SCAN+rVV10's barriers have a median error of 26% against 87 measurements, which misses our mark of 20%."}], "members": [{"member": "3% of biaxial compression", "note": "Its own record lists a doubt.", "PBEsol": 0.258, "r²SCAN+rVV10": 0.022, "RPBE": 0.153}, {"member": "1.5% of biaxial compression", "note": "Its own record lists a doubt.", "PBEsol": 0.202, "r²SCAN+rVV10": 0.056, "RPBE": 0.141}, {"member": "no strain", "note": "Its own record lists a doubt.", "PBEsol": 0.18, "r²SCAN+rVV10": 0.092, "RPBE": 0.155}, {"member": "1.5% of biaxial tension", "note": "Its own record lists a doubt.", "PBEsol": 0.163, "r²SCAN+rVV10": 0.12, "RPBE": 0.156}, {"member": "3% of biaxial tension", "note": "Its own record lists a doubt.", "PBEsol": 0.161, "r²SCAN+rVV10": 0.128, "RPBE": 0.142}], "agreement": {"margin": 0.02, "all methods": {"on_each_member's_sign": {"agree": 5, "disagree": 0}, "on_each_pair's_order": {"agree": 0, "disagree": 7, "too_close_to_tell": 3}}, "r²SCAN+rVV10 against PBEsol": {"on_each_member's_sign": {"agree": 5, "disagree": 0}, "on_each_pair's_order": {"agree": 0, "disagree": 7, "too_close_to_tell": 3}, "mean_difference": -0.109, "mean_absolute_difference_as_percent_of_the_mean_size": 56.6, "mean_absolute_difference_in_changes_between_members_as_percent_of_their_mean_size": 218.5}, "RPBE against PBEsol": {"on_each_member's_sign": {"agree": 5, "disagree": 0}, "on_each_pair's_order": {"agree": 0, "disagree": 0, "too_close_to_tell": 10}, "mean_difference": -0.0434, "mean_absolute_difference_as_percent_of_the_mean_size": 22.5, "mean_absolute_difference_in_changes_between_members_as_percent_of_their_mean_size": 102.1}}}, {"quantity": "adsorption energy, in eV", "methods_and_checks": ["Plane-wave PAW in the DFT code. Sites and paths were searched on a learned potential that was corrected to each member's first method, and were converged in every semilocal one, while any hybrid's values are single points. An adsorption energy is from the clean slab and the free atom, and is negative where the atom binds. Against 26 measured adsorption energies of metal atoms, nearly all on metals, r²SCAN+rVV10's median error is 26% (0.53 eV; always guessing the measured median gives 15%), and it binds too strongly in 21. That misses our mark of 10%."], "members": [{"member": "3% of biaxial compression", "note": "Its own record lists a doubt.", "PBEsol": -7.105, "r²SCAN+rVV10": -5.692, "RPBE": -5.53}, {"member": "1.5% of biaxial compression", "note": "Its own record lists a doubt.", "PBEsol": -6.915, "r²SCAN+rVV10": -5.569, "RPBE": -5.441}, {"member": "no strain", "note": "Its own record lists a doubt.", "PBEsol": -6.806, "r²SCAN+rVV10": -5.482, "RPBE": -5.4}, {"member": "1.5% of biaxial tension", "note": "Its own record lists a doubt.", "PBEsol": -6.768, "r²SCAN+rVV10": -5.421, "RPBE": -5.372}, {"member": "3% of biaxial tension", "note": "Its own record lists a doubt.", "PBEsol": -6.767, "r²SCAN+rVV10": -5.385, "RPBE": -5.361}], "agreement": {"margin": 0.02, "all methods": {"on_each_member's_sign": {"agree": 5, "disagree": 0}, "on_each_pair's_order": {"agree": 9, "disagree": 0, "too_close_to_tell": 1}}, "r²SCAN+rVV10 against PBEsol": {"on_each_member's_sign": {"agree": 5, "disagree": 0}, "on_each_pair's_order": {"agree": 9, "disagree": 0, "too_close_to_tell": 1}, "mean_difference": 1.36, "mean_absolute_difference_as_percent_of_the_mean_size": 19.8, "mean_absolute_difference_in_changes_between_members_as_percent_of_their_mean_size": 26.0}, "RPBE against PBEsol": {"on_each_member's_sign": {"agree": 5, "disagree": 0}, "on_each_pair's_order": {"agree": 9, "disagree": 0, "too_close_to_tell": 1}, "mean_difference": 1.45, "mean_absolute_difference_as_percent_of_the_mean_size": 21.1, "mean_absolute_difference_in_changes_between_members_as_percent_of_their_mean_size": 51.8}}}, {"quantity": "barrier for exchange with a surface atom, in eV", "methods_and_checks": [{"for": ["no strain"], "about": "Plane-wave PAW in the DFT code. Sites and paths were searched on a learned potential that was corrected to each member's first method, and were converged in every semilocal one, while any hybrid's values are single points. In an exchange the adatom takes a surface atom's place, and that atom becomes the adatom. On flat faces, mostly of metals, r²SCAN+rVV10's barriers have a median error of 26% against 87 measurements, which misses our mark of 20%."}, {"for": ["1.5% of biaxial tension", "3% of biaxial tension"], "about": "Plane-wave PAW in the DFT code. Sites and paths were searched on a learned potential that was corrected to each member's first method, and were converged in every semilocal one, while any hybrid's values are single points. In an exchange the adatom takes a surface atom's place, and that atom becomes the adatom. On flat faces, mostly of metals, r²SCAN+rVV10's barriers have a median error of 26% against 87 measurements, which misses our mark of 20%. No strained, capped, alloyed or partly covered metal was among them."}], "members": [{"member": "no strain", "note": "Its own record lists a doubt.", "PBEsol": 0.602, "r²SCAN+rVV10": 1.117, "RPBE": 1.006}, {"member": "1.5% of biaxial tension", "note": "Its own record lists a doubt.", "PBEsol": 0.363, "r²SCAN+rVV10": 0.837, "RPBE": 0.781}, {"member": "3% of biaxial tension", "note": "Its own record lists a doubt.", "PBEsol": 0.214, "r²SCAN+rVV10": 0.496}], "agreement": {"margin": 0.02, "all methods": {"on_each_member's_sign": {"agree": 3, "disagree": 0}, "on_each_pair's_order": {"agree": 3, "disagree": 0}}, "r²SCAN+rVV10 against PBEsol": {"on_each_member's_sign": {"agree": 3, "disagree": 0}, "on_each_pair's_order": {"agree": 3, "disagree": 0}, "mean_difference": 0.424, "mean_absolute_difference_as_percent_of_the_mean_size": 107.8, "mean_absolute_difference_in_changes_between_members_as_percent_of_their_mean_size": 60.1}, "RPBE against PBEsol": {"on_each_member's_sign": {"agree": 2, "disagree": 0}, "on_each_pair's_order": {"agree": 1, "disagree": 0}, "mean_difference": 0.411, "mean_absolute_difference_as_percent_of_the_mean_size": 85.2, "mean_absolute_difference_in_changes_between_members_as_percent_of_their_mean_size": 5.9}}}]}